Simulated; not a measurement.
{"series": "Capture at the levels of In_Hf–Ta_Hf in monoclinic HfO₂", "what_changes": "the charge", "about": "These values are gathered from the members' own records, and the series may have further members that aren't given here. A pair of members is compared in the methods that have both. The methods disagree on it if two put it in opposite orders, each by more than any stated margin, and it's otherwise too close to tell if one is within that margin. Signs are counted likewise. A percentage is null where the mean size is within the margin. Agreement between methods doesn't show that they're right.", "quantities": [{"quantity": "the level above the valence band, in eV", "methods_and_checks": ["DFT, in supercells of 120 to 224 sites, with the screened hybrid HSE06, r²SCAN with 1/ε∞ of exact exchange (DD-r²SCAN), the middle-range hybrid HISS and plain r²SCAN. Each has its own band edges and its own curves, along the line between the two charges' minima. A small v is a vacancy. HSE06's levels passed their lab check, missing 55 measured ones, mostly in Si, Ge and GaN, by 0.13 eV on average (10% of the gap), while HISS's and r²SCAN's failed it. HSE06's differences within a host missed by 0.14 eV, nearly their own mean size, its only three in oxides were about 0.4 eV too shallow, and no gate oxide or silicon nitride was checked."], "members": [{"member": "(+1/0)", "note": "Its own record has further notes.", "HSE06": 0.36, "DD-r²SCAN": 0.85, "HISS": 0.89}, {"member": "(0/-1)", "HSE06": 4.8, "DD-r²SCAN": 5.19, "HISS": 5.31, "r²SCAN": 4.07}, {"member": "(-1/-2)", "note": "Its own record has further notes.", "HSE06": 5.41, "DD-r²SCAN": 5.83, "HISS": 6.09, "r²SCAN": 4.54}], "agreement": {"margin": 0.03, "all methods": {"on_each_member's_sign": {"agree": 3, "disagree": 0}, "on_each_pair's_order": {"agree": 3, "disagree": 0}}, "DD-r²SCAN against HSE06": {"on_each_member's_sign": {"agree": 3, "disagree": 0}, "on_each_pair's_order": {"agree": 3, "disagree": 0}, "mean_difference": 0.433, "mean_absolute_difference_as_percent_of_the_mean_size": 12.3, "mean_absolute_difference_in_changes_between_members_as_percent_of_their_mean_size": 2.0}, "HISS against HSE06": {"on_each_member's_sign": {"agree": 3, "disagree": 0}, "on_each_pair's_order": {"agree": 3, "disagree": 0}, "mean_difference": 0.573, "mean_absolute_difference_as_percent_of_the_mean_size": 16.3, "mean_absolute_difference_in_changes_between_members_as_percent_of_their_mean_size": 3.4}, "r²SCAN against HSE06": {"on_each_member's_sign": {"agree": 2, "disagree": 0}, "on_each_pair's_order": {"agree": 1, "disagree": 0}, "mean_difference": -0.8, "mean_absolute_difference_as_percent_of_the_mean_size": 15.7, "mean_absolute_difference_in_changes_between_members_as_percent_of_their_mean_size": 23.0}}}, {"quantity": "the mean of the two charges' relaxation energies, in eV", "methods_and_checks": ["DFT, in supercells of 120 to 224 sites, with the screened hybrid HSE06, r²SCAN with 1/ε∞ of exact exchange (DD-r²SCAN), the middle-range hybrid HISS and plain r²SCAN. Each has its own band edges and its own curves, along the line between the two charges' minima. A small v is a vacancy. These missed their lab check: 20 in HSE06, mostly in GaN, were too large by 0.17 eV on average (53% of their mean), as an offset and not a factor, though changes within a host were good to 28%."], "members": [{"member": "(+1/0)", "note": "Its own record has further notes. HSE06's, DD-r²SCAN's and HISS's rest on an extended curve.", "HSE06": 1.15, "DD-r²SCAN": 1.24, "HISS": 1.39}, {"member": "(0/-1)", "note": "r²SCAN's rests on an extended curve.", "HSE06": 0.86, "DD-r²SCAN": 0.91, "HISS": 0.96, "r²SCAN": 0.76}, {"member": "(-1/-2)", "note": "Its own record has further notes. r²SCAN's rests on an extended curve.", "HSE06": 0.77, "DD-r²SCAN": 0.84, "HISS": 0.89, "r²SCAN": 0.64}], "agreement": {"margin": 0.03, "all methods": {"on_each_member's_sign": {"agree": 3, "disagree": 0}, "on_each_pair's_order": {"agree": 3, "disagree": 0}}, "DD-r²SCAN against HSE06": {"on_each_member's_sign": {"agree": 3, "disagree": 0}, "on_each_pair's_order": {"agree": 3, "disagree": 0}, "mean_difference": 0.07, "mean_absolute_difference_as_percent_of_the_mean_size": 7.6, "mean_absolute_difference_in_changes_between_members_as_percent_of_their_mean_size": 10.5}, "HISS against HSE06": {"on_each_member's_sign": {"agree": 3, "disagree": 0}, "on_each_pair's_order": {"agree": 3, "disagree": 0}, "mean_difference": 0.153, "mean_absolute_difference_as_percent_of_the_mean_size": 16.5, "mean_absolute_difference_in_changes_between_members_as_percent_of_their_mean_size": 36.8}, "r²SCAN against HSE06": {"on_each_member's_sign": {"agree": 2, "disagree": 0}, "on_each_pair's_order": {"agree": 1, "disagree": 0}, "mean_difference": -0.115, "mean_absolute_difference_as_percent_of_the_mean_size": 14.1, "mean_absolute_difference_in_changes_between_members_as_percent_of_their_mean_size": 33.3}}}, {"quantity": "the classical barrier to capturing an electron, in eV, where the level is in the gap and the curves give one under 2.5", "methods_and_checks": ["DFT, in supercells of 120 to 224 sites, with the screened hybrid HSE06, r²SCAN with 1/ε∞ of exact exchange (DD-r²SCAN), the middle-range hybrid HISS and plain r²SCAN. Each has its own band edges and its own curves, along the line between the two charges' minima. A small v is a vacancy. These missed their lab check: half of 16 in HSE06 were 0.12 to 2.3 eV where the measured activation energy is under 0.09, so a high one doesn't show that the real capture is slow."], "members": [{"member": "(+1/0)", "note": "Its own record has further notes. HSE06's is over 2.5."}, {"member": "(0/-1)", "note": "HSE06's and r²SCAN's rest on an extended curve.", "HSE06": 0.0, "DD-r²SCAN": 0.07, "HISS": 0.03, "r²SCAN": 0.02}, {"member": "(-1/-2)", "note": "Its own record has further notes.", "HSE06": 0.07, "DD-r²SCAN": 0.0, "HISS": 0.05, "r²SCAN": 0.14}], "agreement": {"margin": 0.03, "all methods": {"on_each_member's_sign": {"agree": 0, "disagree": 0, "too_close_to_tell": 2}, "on_each_pair's_order": {"agree": 0, "disagree": 1}}, "DD-r²SCAN against HSE06": {"on_each_member's_sign": {"agree": 0, "disagree": 0, "too_close_to_tell": 2}, "on_each_pair's_order": {"agree": 0, "disagree": 1}, "mean_difference": 0.0, "mean_absolute_difference_as_percent_of_the_mean_size": 200.0, "mean_absolute_difference_in_changes_between_members_as_percent_of_their_mean_size": 200.0}, "HISS against HSE06": {"on_each_member's_sign": {"agree": 1, "disagree": 0, "too_close_to_tell": 1}, "on_each_pair's_order": {"agree": 0, "disagree": 0, "too_close_to_tell": 1}, "mean_difference": 0.005, "mean_absolute_difference_as_percent_of_the_mean_size": 71.4, "mean_absolute_difference_in_changes_between_members_as_percent_of_their_mean_size": 71.4}, "r²SCAN against HSE06": {"on_each_member's_sign": {"agree": 1, "disagree": 0, "too_close_to_tell": 1}, "on_each_pair's_order": {"agree": 1, "disagree": 0}, "mean_difference": 0.045, "mean_absolute_difference_as_percent_of_the_mean_size": 128.6, "mean_absolute_difference_in_changes_between_members_as_percent_of_their_mean_size": 71.4}}}]}